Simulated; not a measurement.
{"formula": "EuS", "space_group": "Fm-3m", "property": "the optical frequencies, with the atoms that move in each", "method": {"name": "lattice dynamics at Γ, starting from the crystal as relaxed in revPBE", "program": "our DFT code", "run_in": "revPBE", "as_run": ["Our DFT code calculated the vibrations at Γ by perturbation theory in revPBE, for the relaxed crystal, in its magnetic order."], "in_general": "The harmonic frequencies at the zone centre of the primitive cell are calculated in the ground state's own method and magnetic order, for a metal or an insulator. They leave out the longitudinal shift, anharmonicity and the rest of the zone, so they can't show that a crystal is stable. Against 15 or more crystals' measurements, r²SCAN's and HSE06's highest frequency was typically 2 or 3% off, more if soft. Our DFT code gives the force constants, or VASP the forces on displaced atoms, from which our own scripts take them. The scripts impose the crystal's symmetry and the acoustic sum rule, and find the modes.", "caveats": ["The ground state's runs didn't search the filling of the open d or f shell, so a state of lower energy, perhaps with a gap, may have been missed."]}, "notes": ["Our DFT code calculated the vibrations at Γ by perturbation theory in revPBE, for the relaxed crystal, in its magnetic order."], "structure": {"cell": {"a": 5.922}, "sites": [["Eu", "4a", 0, 0, 0], ["S", "4b", 0.5, 0.5, 0.5]], "relaxed_in": "revPBE", "starting_structure": "a measured one from the Crystallography Open Database"}, "values": {"lowest_optical_vibration_at_Γ_in_cm⁻¹": 180, "highest_vibration_at_Γ_without_the_longitudinal_shift_in_cm⁻¹": 180}, "notes_on_the_results": {"notes": ["Optical vibrations at Γ in cm⁻¹: 180 (×3). Its kinetic energy is 83% S and 17% Eu.", "Each element's frequency in cm⁻¹, if one of its atoms moved in every primitive cell, all in step, with the other atoms held, as a root mean square over sites and directions: Eu 75 and S 164. The root mean square of all the frequencies at Γ, with the three acoustic ones as zero, is 128 cm⁻¹."]}, "run_times": {"this_calculation": ["Our DFT code, revPBE DFPT Γ-point phonons with their ground state (2 atoms, 16×16×16 k-mesh, spin-polarised): 21 s on 16 vCPUs (Intel Xeon)."]}}